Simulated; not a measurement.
{"formula": "Bi2NiScO6", "space_group": "Pc", "property": "magnetic ground state among collinear orders", "method": {"name": "r²SCAN+U (U = 2.4 eV on Ni)", "program": "dft", "known_error": "On oxides and halides with a U in our tests, it told rightly whether a magnet has a net moment or is an antiferromagnet in 158 of 184, missed measured ordered moments by 0.3 μB on average, and gave an order to 10 of 11 that really have none. Its competing phases and elements may have used one too. Put on one zero, their energies agreed within 0.13 meV per atom in nine of ten, but about one magnetic run in fifty ended in another state."}, "notes": ["The moments are spins alone, and a site's is that within a sphere whose radius is about 0.4 of its atom's shortest bond.", "A label such as Bi1 counts that element's sites, in the structure's order.", "The values with spin–orbit coupling rest on a further run, with no atom moved and the spins started along c. All the others leave it out.", "In our tests on oxides of divalent Mn or Ni, the gap in r²SCAN with a U was mostly too narrow, by up to 1.8 eV."], "caution": "Some of these results are doubtful; see the notes after them.", "values": {"magnetic_order": "antiferromagnetic", "kind_of_order_is_decided_in_this_method": true, "net_moment_μB_per_formula_unit": 0.0, "site_moments_μB": {"Bi1": [0.08, -0.08], "Ni": [1.7, -1.7], "O6": [0.16, -0.16], "O3": [0.14, -0.14], "O1": [0.05, -0.05], "O2": [0.12, -0.12], "O4": [0.13, -0.13], "O5": [0.06, -0.06]}, "with_spin_orbit": {"sizes_of_spin_moments_μB": {"Ni": 1.69, "O": {"from": 0.05, "to": 0.16}}}, "without_it_on_the_same_k_points": {"sizes_of_spin_moments_μB": {"Ni": 1.7, "O": {"from": 0.05, "to": 0.16}}}, "list_of_orders_from_another_structure_or_filling": [{"order": "spins opposed in none of the Ni–Ni pairs at 5.45 Å, half at 5.59 Å and all at 5.78 Å", "energy_meV_per_magnetic_atom": -13.3}, {"order": "spins opposed in all of the Ni–Ni pairs at 5.45 Å, half at 5.59 Å and all at 5.78 Å", "energy_meV_per_magnetic_atom": -10.9}, {"order": "the ground state's order (spins opposed in none of the Ni–Ni pairs at 5.45 Å, all at 5.59 Å and none at 5.78 Å)", "energy_meV_per_magnetic_atom": -3.9}, {"order": "parallel spins", "energy_meV_per_magnetic_atom": 0}]}, "structure": {"cell": {"a": 5.439, "b": 5.808, "c": 9.57, "beta": 124.55}, "sites": [["Bi", "2a", 0, 0.1926, 0], ["Bi", "2a", 0.4558, 0.2934, 0.4772], ["Ni", "2a", 0.7171, 0.255, 0.2279], ["Sc", "2a", 0.2192, 0.2488, 0.7326], ["O", "2a", 0.0838, 0.0745, 0.269], ["O", "2a", 0.3388, 0.4399, 0.1768], ["O", "2a", 0.4477, 0.0374, 0.6558], ["O", "2a", 0.5966, 0.2895, 0.9811], ["O", "2a", 0.8481, 0.1955, 0.4745], ["O", "2a", 0.9465, 0.4209, 0.7888]], "relaxed_in": "r²SCAN+U (U = 2.4 eV on Ni)", "starting_structure": "a calculated one from the Alexandria database"}, "ground_state": {"method": "r²SCAN+U", "program": "dft", "energy_above_hull_meV_per_atom": 85}, "notes_on_the_results": {"notes": ["By their coarse meshes of k-points, the list's energies can be several meV off.", "The runs in the list of orders had another structure, spin state or filling of the orbitals than the ground state, so their energies don't measure the coupling of its spins.", "The crystal's relaxation began in space group P2_1/c with 20 atoms in the primitive cell, and didn't keep that symmetry.", "Spins are parallel out to 5.44 Å, and opposed in all of the Ni–Ni pairs at 5.57 Å and in all at 5.63 Å. The spins form alternating (001) layers, 3.9 Å apart.", "This is the lowest state found from nine collinear starts. The list's distances and energies, per Ni, are from rougher runs with fewer k-points, on the structure to which parallel spins first relaxed. With the two compared states relaxed and with the full k-points, this state lies 50 meV per Ni below parallel spins. The order that is lowest in the list ends 6.8 meV per Ni above this one. The list leaves out further states, from +1.0 up.", "This order ends lower than in the list, after a relaxation that shifts atoms by up to 0.21 Å.", "Parallel spins gain 24 meV per Ni by a distortion that changes the crystal's symmetry, to which an opposed order led, and the comparison allows for that.", "The electrons with a U may settle in several states, and this is the lowest that a search found in this cell."]}}